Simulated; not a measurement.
{"formula": "Sr2BiV3O11", "space_group": "P-1", "property": "point defect", "of": {"defect": "F on O's site", "site": ["O", "2i", 0.084, 0.2584, 0.9726]}, "method": {"name": "HSE06 supercell at one k-point, with the atoms held where r²SCAN left them after a search in PBEsol, and corrected for its size", "program": "VASP 6.6.1, with our DFT code for the band gap and the permittivities, and pydefect 0.10.1 for the correction"}, "notes": ["Only the nearest neighbours are listed, so longer bonds may be left out.", "In such a compound of Bi and V, HSE06's gap may be too wide as well as too narrow, and the levels' depths err with it."], "caution": "Some of these results are doubtful; see the notes after them.", "values": {"host_band_gap_eV": 4.05, "stable_charges": [1, 0], "transition_levels": [{"charges": "+1/0", "above_valence_band_eV": 2.6, "below_conduction_band_eV": 1.45}]}, "structure": {"cell": {"a": 6.984, "b": 7.009, "c": 10.225, "alpha": 98.87, "beta": 95.76, "gamma": 92.54}, "sites": [["Sr", "2i", 0.147, 0.2543, 0.4761], ["Sr", "2i", 0.1583, 0.6079, 0.8646], ["Bi", "2i", 0.3468, 0.076, 0.1406], ["V", "2i", 0.1392, 0.1114, 0.8351], ["V", "2i", 0.3423, 0.7634, 0.5391], ["V", "2i", 0.3683, 0.5769, 0.237], ["O", "2i", 0.0451, 0.0578, 0.2327], ["O", "2i", 0.084, 0.2584, 0.9726], ["O", "2i", 0.1634, 0.4655, 0.2633], ["O", "2i", 0.1861, 0.9139, 0.489], ["O", "2i", 0.2002, 0.2576, 0.7301], ["O", "2i", 0.1998, 0.6041, 0.5986], ["O", "2i", 0.3276, 0.7493, 0.1375], ["O", "2i", 0.3285, 0.9719, 0.8927], ["O", "2i", 0.4686, 0.1264, 0.3506], ["O", "2i", 0.4734, 0.6596, 0.4055], ["O", "2i", 0.4926, 0.4026, 0.1561]], "relaxed_in": "r²SCAN", "starting_structure": "a calculated one from the Materials Project"}, "ground_state": {"method": "r²SCAN", "program": "our DFT code", "energy_above_hull_meV_per_atom": 0, "magnetic_order": "none"}, "notes_on_the_results": {"notes": ["Charges from +1 to −1 were calculated, in a supercell of 68 atoms whose images lie 9.7 Å apart. There, at one mean-value k-point, away from Γ, VASP relaxed eleven defect structures with PBEsol, and then, with r²SCAN, the best at each charge that the defect held. A relaxation stops, often at its first step in the second functional, once it is predicted to gain under 4 meV more in the first or 8 meV in the second, and that gain is counted. One that runs out of steps may have up to 50 meV left. The size correction (after Kumagai and Oba) uses a static permittivity of 12.8 to 20.0 by axis. Of three sites it is on the one that is lowest at a charge of +1, by 0.11 and 0.80 eV in PBEsol. Its other charges were started only there, and on another site its levels may differ. Of the eleven sites that O has, only three were calculated.", "VASP then ran HSE06 on two of the defect's structures and on the perfect cell, with the atoms held. Those are the states that were stable in r²SCAN or might become so, and the hybrid hasn't tested any other charge. The valence-band top is the perfect cell's highest level, moved by r²SCAN's step from its k-point to the true top, and the gap of 4.0 eV is HSE06's by our DFT code. These values leave out spin–orbit coupling, which narrows the ground state's gap by 0.09 eV.", "As the Fermi level rises through the gap, the defect's charge goes from +1 to 0. (+1/0) lies 2.60 eV above the valence-band top and 1.45 eV below the conduction-band bottom. No negative state was found to be stable in the gap.", "Counting from the valence-band top, the study from r²SCAN's energies, in the same gap, has (+1/0) at 2.88 eV.", "At a charge of +1, it has 1 V at 1.83 Å and 1 Sr at 2.63 Å, where O had 1 V at 1.70 Å and 1 Sr at 2.60 Å. At a charge of 0, with one unpaired electron and 88% of the atoms' spin on one V, it has 1 V at 1.91 Å and 1 Sr at 2.60 Å, where O had 1 V at 1.70 Å and 1 Sr at 2.60 Å.", "At a charge of +1, HSE06 leaves a force of 0.8 eV/Å, net of any in the perfect cell, on an atom, so that state might gain up to some tenths of an eV by relaxing.", "At a charge of −1 the extra electrons spread widely from each of the search's usual starting structures that settled in PBEsol, whose conduction band lies too low. So three distorted starting structures were relaxed again at a k-point where that band lies 0.12 eV higher. None gave a settled structure with those electrons localised in the gap. A DX centre isn't ruled out.", "The remaining notes are on the crystal's structure and ground state.", "Without spin–orbit coupling, a wide gap in r²SCAN of an oxide of Bi is typically within about 10% of the measured edge of absorption."], "on_the_method": {"known_error": "Twenty donors' levels were 0.13 eV from measured ones on average, but the eight deeper than 0.1 eV were 0.3 off and the worst 1.2."}}, "run_times": {"this_property": ["Our DFT code, r²SCAN single point (34 atoms, 24 k-points): 10 s on 16 vCPUs (AMD EPYC).", "Our DFT code, HSE06 single point with band energies (34 atoms, 12 k-points, bands at 2 k-points): 3.6 min on 16 vCPUs (AMD EPYC).", "Our DFT code, r²SCAN single point with band energies (34 atoms, 40 k-points, bands at 4 k-points): 15 s on 16 vCPUs (AMD EPYC).", "Our DFT code, r²SCAN DFPT Γ-point phonons, permittivity and Born charges with their ground state (34 atoms, 24 k-points, further k-points of its own for the field's response): 2.3 min on 16 vCPUs (Intel Xeon).", "pydefect, finite-size charge corrections, 12 runs: 2 to 4 s each on 4 vCPUs, summing to 32 s.", "Its runs, timed or not, include those on the perfect crystal, and the semilocal search for the defect's structures."]}}